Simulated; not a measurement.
{"formula": "Zn(O2)Cl2", "space_group": "P-1", "property": "magnetic ground state among collinear orders", "method": {"name": "r²SCAN+rVV10", "program": "dft", "known_error": "On insulators without a U in our tests, it told rightly whether a magnet has a net moment or is an antiferromagnet in 124 of 135, missed measured ordered moments by 0.4 μB on average, and gave an order to 9 of 22 that really have none. Its competing phases and elements may have used any of our builds. Put on one zero, their energies agreed within 0.13 meV per atom in nine of ten, but about one magnetic run in fifty ended in another state."}, "notes": ["The moments are spins alone, and a site's is that within a sphere whose radius is about 0.4 of its atom's shortest bond.", "Where the moments lie on non-metals, the gap in r²SCAN+rVV10 can be far narrower than a hybrid functional's."], "caution": "Some of these results are doubtful; see the notes after them.", "structure": {"cell": {"a": 3.519, "b": 3.528, "c": 9.017, "alpha": 92.68, "beta": 91.81, "gamma": 119.64}, "sites": [["Zn", "1a", 0, 0, 0], ["Cl", "2i", 0.3615, 0.6994, 0.1518], ["O", "2i", 0.089, 0.1163, 0.4506]], "relaxed_in": "r²SCAN+rVV10", "starting_structure": "a calculated one from the Alexandria database"}, "values": {"magnetic_order": "antiferromagnetic", "kind_of_order_is_decided_in_this_method": true, "net_moment_μB_per_formula_unit": 0.0, "site_moments_μB": {"O": [0.57, -0.57]}, "list_of_orders": [{"order": "spins opposed in half of the O–O pairs at 3.16 Å, none at 5.57 Å and none at 8.13 Å", "energy_meV_per_magnetic_atom": -2.1}, {"order": "the ground state's order (spins opposed in half of the O–O pairs at 3.16 Å, all at 5.57 Å and none at 8.13 Å)", "energy_meV_per_magnetic_atom": -2.1}, {"order": "spins opposed in half of the O–O pairs at 3.16 Å, all at 5.57 Å and all at 8.13 Å", "energy_meV_per_magnetic_atom": -2.1}, {"order": "spins opposed in 3/4 of the O–O pairs at 3.16 Å, half at 5.57 Å and all at 8.13 Å", "energy_meV_per_magnetic_atom": -0.5}, {"order": "parallel spins", "energy_meV_per_magnetic_atom": 0}]}, "ground_state": {"method": "r²SCAN+rVV10", "program": "dft", "energy_above_hull_meV_per_atom": 16}, "notes_on_the_results": {"notes": ["By their coarse meshes of k-points, the list's energies can be several meV off.", "The crystal's relaxation began in space group C2/m with 5 atoms in the primitive cell, and didn't keep that symmetry.", "Spins are parallel out to 1.21 Å, and opposed in all of the O–O pairs at 2.89 Å and in none at 3.16 Å. The spins form alternating (100) layers, 3.1 Å apart.", "This is the lowest state found from 13 collinear starts. The list's distances and energies, per O, are from rougher runs with fewer k-points, on the structure relaxed from parallel spins. With the two compared states relaxed and with the full k-points, this state lies 4.5 meV per O below parallel spins. The list leaves out further states, from 0.0 up."]}}